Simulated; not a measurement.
{"formula": "MnPtSn", "space_group": "F-43m", "property": "relaxed structure and ground state", "method": {"name": "r²SCAN", "program": "ABINIT 10.8.3", "in_general": "The crystal is relaxed with density functional theory in ABINIT, a plane-wave PAW code, using r²SCAN, a meta-GGA functional, with spin. DFT starts from a learned potential's guess (PET-MAD or PET-OMat) where that lies near the starting structure, and from the starting structure too where the guess goes far. A few collinear magnetic orders are tried wherever a moment survives, and the relaxation keeps the starting symmetry unless such an order lowers it. All this is at 0 K, for perfectly ordered crystals, without zero-point energy, spin–orbit coupling, a Hubbard U or long-range dispersion forces. ABINIT's PAW files are the JTH set, which was made with PBE.", "caveats": ["Grey tin, the reference for Sn, really lies about 0.02 eV per atom below white tin, the metal (Mehl et al., arXiv:2010.07168), and r²SCAN makes that 0.13. So a metal's formation energy can be about 0.1 eV too high for each Sn atom, as our fit to measured intermetallics also finds, with a wide scatter. That changes its energy above competing phases only as far as elemental Sn is one of those competing phases.", "In our tests r²SCAN made most magnetic metals' net moments too large, a few by over half. A weak moment can be several times too large, and even a large one may not be real."]}, "notes": ["Grey tin, the reference for Sn, really lies about 0.02 eV per atom below white tin, the metal (Mehl et al., arXiv:2010.07168), and r²SCAN makes that 0.13. So a metal's formation energy can be about 0.1 eV too high for each Sn atom, as our fit to measured intermetallics also finds, with a wide scatter. That changes its energy above competing phases only as far as elemental Sn is one of those competing phases.", "In our tests r²SCAN made most magnetic metals' net moments too large, a few by over half. A weak moment can be several times too large, and even a large one may not be real."], "values": {"volume_Å3_per_atom": 19.98, "density_g_per_cm3": 10.21, "formation_energy_eV_per_atom": -0.559, "band_gap_eV": 0.0, "magnetic_order": "ferromagnetic", "net_spin_moment_μB_per_formula_unit": 3.99, "largest_atomic_spin_moment_μB": 4.1}, "structure": {"cell": {"a": 6.213}, "sites": [["Mn", "4a", 0, 0, 0], ["Pt", "4c", 0.25, 0.25, 0.25], ["Sn", "4b", 0.5, 0.5, 0.5]], "relaxed_in": "r²SCAN", "starting_structure": "a measured one from the Crystallography Open Database", "before_relaxation": {"space_group": "F-43m", "cell": {"a": 6.263}, "sites": [["Mn", "4a", 0, 0, 0], ["Pt", "4c", 0.25, 0.25, 0.25], ["Sn", "4b", 0.5, 0.5, 0.5]]}}, "measured": ["Measured at an unlisted temperature: a = 6.263 Å (Masumoto and Watanabe, Transactions of the Japan Institute of Metals, 1973; COD 1522488). The relaxed volume is 2.4% smaller."], "notes_on_the_results": {"notes": ["Relaxed MnPtSn: space group F-43m, 3 atoms in the primitive cell, 19.98 Å³ per atom, 10.21 g/cm³", "Neighbours: Mn has 4 Pt at 2.69 Å and 6 Sn at 3.11 Å. Pt has 4 Sn at 2.69 Å and 4 Mn at 2.69 Å. Sn has 4 Pt at 2.69 Å and 6 Mn at 3.11 Å.", "Formation energy: −0.559 eV per atom, from antiferromagnetic δ-Mn (space group Im-3m, lower in r²SCAN than its usual form), fcc Pt (space group Fm-3m) and grey Sn (space group Fd-3m).", "Magnetism: ferromagnetic, with a net moment of 3.99 μB per formula unit (μ₀M = 0.776 T). The moments within atomic spheres, whose radii are about 0.4 of each atom's shortest bond and so grow with it, are Mn 4.10, Pt 0.05, Sn −0.09 μB.", "This is the lowest state found from five collinear starts. On the structure relaxed from parallel spins, rougher runs with fewer k-points give the states these energies in meV per Mn, by the share of Mn–Mn pairs that are opposed: parallel, 0; 1/4 at 4.39 Å and half at 6.21 Å, +1.7; half at 4.39 Å and all at 6.21 Å, +37; 2/3 at 4.39 Å and 1/3 at 6.21 Å, +55. With each relaxed and with the full k-points, the best other state lies 9.0 meV per Mn higher. The best other state turns over less often than the simplest orders do, as with two layers up and two down, or unevenly, as with one spin in four. The lowest of those simplest orders lies at +37 meV per Mn with the full k-points. The list leaves out further states, from +71 up.", "Band gap (r²SCAN): none, so it is a metal. The density of states at the Fermi level, averaged over about 0.1 eV, is 0.57 per eV per atom. Its spin polarisation is 26%, in favour of the minority spin."]}, "run_times": {"this_calculation": ["ABINIT, r²SCAN single point, 11 runs (spin-polarised): from 47 s (3 atoms, 5×5×5 k-mesh, light settings) to 95 min (12 atoms, 432 k-points) on 16 vCPUs, summing to 3.9 h.", "The learned potential PET-OMat, finite-difference Hessian to precondition DFT's relaxation, 7 runs: from 6 s (12 atoms) to 15 s (3 atoms) on 4 vCPUs (AMD EPYC), summing to 78 s.", "ABINIT, r²SCAN relaxation, 8 runs (spin-polarised): from 2.0 min (3 atoms, 7×7×7 k-mesh, 2 steps) to 3.8 h (12 atoms, 432 k-points, 2 steps) on 16 vCPUs (Intel Xeon), summing to 6.9 h.", "ABINIT, r²SCAN single point with band energies (3 atoms, 12×12×12 k-mesh, bands at 72 k-points, spin-polarised): 2.4 min on 16 vCPUs (Intel Xeon).", "Together these used 173 vCPU-hours."]}}